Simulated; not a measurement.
{"formula": "MgPd2As", "space_group": "Pnma", "property": "relaxed structure and formation energy", "method": {"name": "r²SCAN", "program": "dft", "known_error": "On compounds other than oxides and halides in our tests, it missed measured formation enthalpies by 0.06 eV per atom and volumes by 1.6% on average. Its competing phases and elements may have used any of our builds. Put on one zero, their energies agreed within 0.13 meV per atom in nine of ten, but about one magnetic run in fifty ended in another state."}, "notes": ["A learned potential took the relaxation's first steps, and DFT finished it. No distortion of lower symmetry was looked for, except any that an order of spins or orbitals brings, so the crystal may be unstable against one.", "The hull is built from a list of measured and predicted phases of these elements, in the same method. Most of those were relaxed by a learned potential and then loosely by DFT, which in a few left the potential's cell as it was.", "In our tests the cohesive energies of 22 transition metals missed by 0.4 eV per atom on average, and a compound carries its elements' errors in proportion.", "The states at the Fermi level are averaged over about 0.1 eV.", "The formation energy is relative to hcp Mg, fcc Pd (ferromagnetic in r²SCAN, unlike the real metal; the moments lower that metal by about 10 meV per Pd atom) and black As (not its usual form)."], "structure": {"cell": {"a": 6.653, "b": 7.117, "c": 5.626}, "sites": [["Mg", "4c", 0.0166, 0.25, 0.1552], ["Pd", "8d", 0.2013, 0.0486, 0.5711], ["As", "4c", 0.3743, 0.25, 0.8683]], "relaxed_in": "r²SCAN", "before_relaxation": {"source": "a calculated one from the Alexandria database", "space_group": "Pnma", "cell": {"a": 6.679, "b": 7.176, "c": 5.688}, "sites": [["Mg", "4c", 0.0186, 0.25, 0.1585], ["Pd", "8d", 0.2042, 0.0474, 0.5669], ["As", "4c", 0.3783, 0.25, 0.8625]]}}, "values": {"formation_energy_eV_per_atom": -0.578, "energy_above_hull_meV_per_atom": 15, "cohesive_energy_eV_per_atom": 3.77, "band_gap_eV": 0.0, "states_at_fermi_level_per_eV_per_atom": 0.27, "unenhanced_sommerfeld_coefficient_mJ_per_K2_per_mol_of_atoms": 0.63, "density_g_per_cm3": 7.78, "volume_Å3_per_atom": 16.65, "magnetic_order": "none", "dimensions_of_bonding": 3, "is_polar": false, "nearest_neighbours_Å": {"Pd–As": 2.46, "Mg–Pd": 2.84}, "neighbours": {"Mg": "8 Pd at 2.84 to 3.01 Å and 3 As (1 at 2.84, 1 at 2.88 and 1 at 3.09 Å)", "Pd": "3 As (1 at 2.46, 1 at 2.48 and 1 at 2.63 Å), 4 Mg at 2.84 to 3.01 Å and 4 Pd (1 at 2.87, 1 at 2.88 and 2 at 2.97 Å)", "As": "6 Pd (2 at 2.46, 2 at 2.48 and 2 at 2.63 Å) and 3 Mg (1 at 2.84, 1 at 2.88 and 1 at 3.09 Å)"}, "shortest_distances_of_other_pairs_Å": {"Mg–Mg": 3.49}, "lowest_mixture_of_other_formulas": [{"formula": "Mg2Pd5As", "space_group": "Pbam", "share_of_atoms": 0.571, "formation_energy_eV_per_atom": -0.615, "structure_is_from": "Alexandria"}, {"formula": "MgPdAs", "space_group": "I4/mmm", "share_of_atoms": 0.321, "formation_energy_eV_per_atom": -0.636, "structure_is_from": "our own calculations"}, {"formula": "PdAs2", "space_group": "Pa-3", "share_of_atoms": 0.107, "formation_energy_eV_per_atom": -0.345, "structure_is_from": "the Materials Project"}], "energy_above_that_mixture_meV_per_atom": 15}, "notes_on_the_results": {"notes": ["Through its 3 As, Mg shares edges with 2 Pd, and corners with 6 Mg (Mg–As–Mg 75 to 143°) and 14 Pd. Through its 3 As, Pd shares edges with 1 Mg and 2 Pd, and corners with 7 Mg and 11 Pd (Pd–As–Pd 74 to 142°).", "Learned potentials relaxed some other structures of this formula and put them higher, and DFT didn't calculate them. The nearest is in space group Fm-3m, and is estimated to lie about 100 meV per atom higher.", "The relaxed crystal is itself among the listed phases, one from Alexandria.", "No lower state came from starting with parallel spins.", "It has no gap, as the valence and conduction bands overlap, by at least 0.62 eV."]}, "run_times": {"relaxation_and_ground_state": ["The learned potential PET-MAD, first guess at the structure, which DFT may not use (16 atoms): 13 s on 4 vCPUs (Intel Xeon).", "r²SCAN single point, 5 runs (16 atoms): from 17 s (36 k-points, spin-polarised) to 57 s (120 k-points, spin-polarised, light settings) on 4 vCPUs, summing to 2.9 min.", "r²SCAN relaxation (16 atoms, 160 k-points, 7 steps): 84 s on 4 vCPUs (Intel Xeon 6975P-C).", "r²SCAN single point with band energies, 4 runs (16 atoms, 160 k-points): from 24 s (bands at 22 k-points) to 2.2 min (bands at 493 k-points) on 4 vCPUs (Intel Xeon), summing to 5.2 min.", "Together these used 39 vCPU-minutes."]}}